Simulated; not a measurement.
{"formula": "KBO2", "space_group": "R-3c", "property": "the cohesive energy", "method": {"name": "diffusion Monte Carlo on cohesion, starting from the crystal as relaxed in r²SCAN", "program": "QMCPACK 4.4.0; Quantum ESPRESSO 7.5", "as_run": ["QMCPACK calculated the energy by diffusion Monte Carlo, with the nodes of LDA's orbitals, for the structure that r²SCAN relaxed, and moved no atom."], "by_quantity": ["cohesive energy: diffusion Monte Carlo"], "in_general": "Fixed-node diffusion Monte Carlo on LDA's orbitals with ccECP pseudopotentials, extrapolated from two supercells and two time steps, without vibrations or spin–orbit coupling. In our tests this set-up missed twelve simple crystals' measurements without zero-point energy (Goldzak et al., 2022) by 0.05 eV per atom on average and 0.12 at most. r²SCAN's average was 0.06. This set-up missed some compounds of Ti or later groups' metals by up to 0.8. Quantum ESPRESSO gives the crystal's orbitals and size corrections, and QMCPACK its energy. The free atoms are QMCPACK's on PySCF's orbitals, or PySCF's alone for H, Li, Be, Na and Mg. Our own scripts extrapolate the energies.", "caveats": ["The error is that of the walks' statistics and of the extrapolation from two supercells to an endless crystal, with an allowance for the fixed nodes and the pseudopotentials. That allowance, 0.06 eV per atom, mostly cancels between two forms of one formula. But a run scatters by about 0.02, or about its statistical error where that is larger, and such scatter doesn't cancel."]}, "notes": ["QMCPACK calculated the energy by diffusion Monte Carlo, with the nodes of LDA's orbitals, for the structure that r²SCAN relaxed, and moved no atom.", "The error is that of the walks' statistics and of the extrapolation from two supercells to an endless crystal, with an allowance for the fixed nodes and the pseudopotentials. That allowance, 0.06 eV per atom, mostly cancels between two forms of one formula. But a run scatters by about 0.02, or about its statistical error where that is larger, and such scatter doesn't cancel. The statistical error is a chosen aim, which longer walks would lower."], "structure": {"cell": {"a": 12.755, "c": 7.241}, "sites": [["K", "18e", 0.4391, 0, 0.25], ["B", "18e", 0.1132, 0, 0.25], ["O", "18e", 0.2163, 0, 0.25], ["O", "18e", 0.8917, 0, 0.25]], "relaxed_in": "r²SCAN", "starting_structure": "a measured one from the Crystallography Open Database"}, "values": {"cohesive_energy_by_diffusion_Monte_Carlo_in_eV_per_atom": 5.65, "correction_by_diffusion_Monte_Carlo_to_the_cohesive_energy_in_eV_per_atom": 0}, "notes_on_the_results": {"notes": ["Cohesive energy by diffusion Monte Carlo: 5.65 ± 0.08 eV per atom, from free atoms with the same pseudopotentials, without zero-point motion.", "r²SCAN itself gives 5.65 eV per atom, so the correction by diffusion Monte Carlo is 0.00 ± 0.08.", "The walks were in supercells of 24 and 72 atoms at a time step of 0.025 Ha⁻¹, and in the smaller at 0.05 too. Their cohesive energies were first corrected in LDA, by −0.003 and +0.000 eV per atom for their k-points, and by −0.266 and −0.089 for their size, after Kwee, Zhang and Krakauer (2008). The extrapolation to an endless crystal then changes the larger's by +0.032, and that to no time step by −0.064. The walks' statistics alone give an error of 0.017."], "on_the_method": {"uncertainty_of_the_calculation": {"cohesive energy": "0.08 eV per atom"}}}, "run_times": {"this_calculation": ["Quantum ESPRESSO, LDA ground states without and with the KZK finite-size correction (24 atoms, 4×4×4 k-mesh, 420 Ry cutoff): 7.3 min on 32 vCPUs (Intel Xeon)."]}}